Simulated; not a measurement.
{"formula": "SrCrCmZrO6", "space_group": "R3m", "property": "band gap", "method": {"name": "HSE06, without phonons or spin–orbit coupling, but for the values that name the coupling", "program": "dft", "known_error": "We have no test on such magnets, and in our tests on four magnetic dioxides of actinides HSE06 missed the measured gap by 0.3 eV on average."}, "notes": ["Whether the gap is direct is judged in the zone of the magnetic cell, which is twice as large as the crystal's primitive cell and folds its bands.", "Excitations within a partly filled d shell can absorb light far below this gap.", "That is with the moments along c, and is only an estimate, since a magnet's band edges may be other states in the two methods.", "The remaining notes are on the crystal's structure and ground state.", "Nearly all the compounds of Cm from which the hull is built are copies of like elements' compounds, so a missing competing phase is likelier than usual.", "r²SCAN+U can choose the wrong magnetic order, or give one to a crystal that really has none."], "structure": {"cell": {"a": 5.608, "c": 14.257}, "sites": [["Sr", "3a", 0, 0, 0], ["Cr", "3a", 0, 0, 0.2401], ["Cm", "3a", 0, 0, 0.5231], ["Zr", "3a", 0, 0, 0.7467], ["O", "9b", 0.1711, 0.8289, 0.314], ["O", "9b", 0.1723, 0.8277, 0.8248]], "relaxed_in": "r²SCAN+U (U = 1 eV on Cr)", "starting_structure": "a guess, made by putting other elements into another crystal's structure, with its cell estimated from like compounds, by learned potentials and a fit to DFT's volumes"}, "values": {"band_gap_eV": 4.49, "gap_type": "indirect", "least_direct_gap_eV": 4.73, "band_gap_with_spin_orbit_eV": 4.3, "sizes_of_the_largest_moments_within_atomic_spheres_μB": {"Cm": 6.47, "Cr": 2.39}}, "ground_state": {"method": "r²SCAN+U", "program": "dft", "energy_above_hull_meV_per_atom": 117, "band_gap_eV": 2.67, "band_gap_with_spin_orbit_eV": 2.49, "magnetic_order": "antiferromagnetic"}, "notes_on_the_results": {"notes": ["The gap with spin–orbit coupling is HSE06's, less the 0.19 eV that the coupling takes from the gap in r²SCAN+U on this structure.", "The remaining notes are on the crystal's structure and ground state.", "The crystal's relaxation began in space group F-43m with 10 atoms in the primitive cell, and didn't keep that symmetry."]}, "run_times": {"this_property": ["HSE06 single point (20 atoms, 32 k-points, spin-polarised): 1.8 min on 16 vCPUs (Intel Xeon)."]}}